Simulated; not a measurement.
{"formula": "MgCd3Se4", "space_group": "P-43m", "property": "point defect", "of": {"defect": "Mg on Cd's site"}, "method": {"name": "HSE06 supercell at one k-point, with the atoms held where r²SCAN+rVV10 left them after a search in PBEsol, and corrected for its size", "program": "VASP 6.6.1, with our DFT code for the band gap and the permittivities, and pydefect 0.10.1 for the correction", "known_error": "This sort of defect wasn't checked systematically, but donors' levels deeper than 0.1 eV were 0.3 eV from measured ones on average, and anion vacancies' 0.5 eV."}, "notes": ["Charges from +2 to −2 were calculated, in a supercell of 48 atoms whose images lie 10.5 Å apart. There, at one mean-value k-point, away from Γ, VASP relaxed 14 defect structures with PBEsol, and then, with r²SCAN+rVV10, the best at each charge that the defect held. A relaxation stops, often at its first step in the second functional, once it is predicted to gain under 4 meV more in the first or 8 meV in the second, and that gain is counted. One that runs out of steps may have up to 50 meV left. The size correction (after Kumagai and Oba) uses a static permittivity of 8.8.", "VASP then ran HSE06 on one of the defect's structures and on the perfect cell, with the atoms held. Those are the states that were stable in r²SCAN or might become so, and the hybrid hasn't tested any other charge. The valence-band top is the perfect cell's highest level, moved by r²SCAN's step from its k-point to the true top, and the gap of 2.0 eV is HSE06's by our DFT code.", "An electron that might trap itself beside it wasn't sought. Places off the site weren't searched at a charge of 0, and so small an ion may lie lower at one. Only the nearest neighbours are listed, so longer bonds may be left out.", "The remaining notes are on the crystal's structure and ground state.", "The gap in r²SCAN+rVV10 is typically 20 to 30% too narrow, by our tests."], "structure": {"cell": {"a": 6.057}, "sites": [["Mg", "1a", 0, 0, 0], ["Cd", "3c", 0, 0.5, 0.5], ["Se", "4e", 0.2446, 0.2446, 0.2446]], "relaxed_in": "r²SCAN+rVV10", "starting_structure": "a calculated one from the Open Quantum Materials Database"}, "values": {"host_band_gap_eV": 2.04, "stable_charges": [0], "transition_levels": []}, "ground_state": {"method": "r²SCAN+rVV10", "program": "our DFT code", "energy_above_hull_meV_per_atom": 8, "magnetic_order": "none"}, "notes_on_the_results": {"notes": ["The defect is neutral at every Fermi level, with no level found in the gap. No positive state was found to be stable in the gap. No negative state was found to be stable in the gap.", "Counting from the valence-band top, the study from r²SCAN+rVV10's energies, in the same gap, has no level in the gap.", "At a charge of 0, it has 4 Se at 2.58 Å, where Cd had 4 Se at 2.64 Å."]}, "run_times": {"this_property": ["Our DFT code, r²SCAN single point, 2 runs (8 atoms): 5 s (54 k-points) and 8 s (256 k-points) on 4 vCPUs.", "Our DFT code, r²SCAN single point with band energies, 3 runs (8 atoms): from 3 s (54 k-points, bands at 2 k-points) to 10 s (5×5×5 k-mesh, bands at 4 k-points) on 4 vCPUs, summing to 23 s.", "Our DFT code, HSE06 single point (8 atoms, 54 k-points): 14 s on 16 vCPUs (AMD EPYC).", "Our DFT code, r²SCAN DFPT Γ-point phonons, permittivity and Born charges with their ground state (8 atoms, 5×5×5 k-mesh, further k-points of its own for the field's response): 40 s on 16 vCPUs (AMD EPYC).", "pydefect, finite-size charge corrections, 16 runs: 1 to 4 s each on 4 vCPUs (AMD EPYC), summing to 40 s.", "Its runs, timed or not, include those on the perfect crystal, and the semilocal search for the defect's structures."]}}